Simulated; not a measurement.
{"formula": "Cs4MnAs2S8", "space_group": "P-1", "property": "electric field gradients and quadrupole couplings", "method": {"name": "r²SCAN+rVV10", "program": "dft", "known_error": "In our tests on 74 crystals, none a known magnet or with a U, 83 quadrupole couplings lay typically 10% from the measured ones, but small ones can be far off, and in four salts with nearly degenerate d orbitals Fe's Mössbauer splittings were mostly 1.6 to 3 times too large."}, "notes": ["The gradients are for atoms at rest. Vzz is the tensor's principal value of largest size. A coupling is the size of eQVzz/h, for the isotope's tabulated quadrupole moment Q (Stone, IAEA, INDC(NDS)-0833, 2021). A site's number counts its element's sites in the structure's order.", "The gradients are those of the magnetic state, whose order, uneven filling of the orbitals or slight distortion can give a site a gradient or an asymmetry that the structure's symmetry forbids. Where it makes a site's atoms differ, the largest is given. An NQR line leaves out the hyperfine field of that order, which would split it.", "The remaining notes are on the crystal's structure and ground state.", "Without a U, the gap in r²SCAN+rVV10 of a compound with moments on an open d shell can be several times too narrow.", "r²SCAN+rVV10 can choose the wrong magnetic order, or give one to a crystal that really has none."], "caution": "Some of these results are doubtful; see the notes after them.", "values": {"sites": {"Cs1": {"Vzz_1e21_V_per_m2": 4.49, "asymmetry": 0.8, "isotope": "133Cs", "quadrupole_coupling_size_MHz": 0.373, "highest_NQR_line_MHz": 0.074}, "Cs2": {"Vzz_1e21_V_per_m2": 6.97, "asymmetry": 0.73, "isotope": "133Cs", "quadrupole_coupling_size_MHz": 0.578, "highest_NQR_line_MHz": 0.117}, "Cs3": {"Vzz_1e21_V_per_m2": -7.22, "asymmetry": 0.72, "isotope": "133Cs", "quadrupole_coupling_size_MHz": 0.599, "highest_NQR_line_MHz": 0.121}, "Cs4": {"Vzz_1e21_V_per_m2": -3.45, "asymmetry": 0.87, "isotope": "133Cs", "quadrupole_coupling_size_MHz": 0.286, "highest_NQR_line_MHz": 0.056}, "Mn": {"Vzz_1e21_V_per_m2": 2.28, "asymmetry": 0.37, "isotope": "55Mn", "quadrupole_coupling_size_MHz": 18.2, "highest_NQR_line_MHz": 5.33}, "As1": {"Vzz_1e21_V_per_m2": -2.88, "asymmetry": 0.67, "Vzz_axis": "towards a neighbouring S", "isotope": "75As", "quadrupole_coupling_size_MHz": 21.6, "highest_NQR_line_MHz": 11.6}, "As2": {"Vzz_1e21_V_per_m2": -3.56, "asymmetry": 0.84, "Vzz_axis": "towards a neighbouring S", "isotope": "75As", "quadrupole_coupling_size_MHz": 26.8, "highest_NQR_line_MHz": 14.9}, "S1": {"Vzz_1e21_V_per_m2": 22.6, "asymmetry": 0.07, "isotope": "33S", "quadrupole_coupling_size_MHz": 37.9, "highest_NQR_line_MHz": 19.0}, "S2": {"Vzz_1e21_V_per_m2": 20.8, "asymmetry": 0.26, "isotope": "33S", "quadrupole_coupling_size_MHz": 34.8, "highest_NQR_line_MHz": 17.6}, "S3": {"Vzz_1e21_V_per_m2": 19.1, "asymmetry": 0.17, "isotope": "33S", "quadrupole_coupling_size_MHz": 32.0, "highest_NQR_line_MHz": 16.1}, "S4": {"Vzz_1e21_V_per_m2": 20.1, "asymmetry": 0.25, "isotope": "33S", "quadrupole_coupling_size_MHz": 33.8, "highest_NQR_line_MHz": 17.1}, "S5": {"Vzz_1e21_V_per_m2": 20.3, "asymmetry": 0.24, "isotope": "33S", "quadrupole_coupling_size_MHz": 34.1, "highest_NQR_line_MHz": 17.2}, "S6": {"Vzz_1e21_V_per_m2": 22.9, "asymmetry": 0.09, "isotope": "33S", "quadrupole_coupling_size_MHz": 38.4, "highest_NQR_line_MHz": 19.2}, "S7": {"Vzz_1e21_V_per_m2": 20.2, "asymmetry": 0.21, "isotope": "33S", "quadrupole_coupling_size_MHz": 33.8, "highest_NQR_line_MHz": 17.0}, "S8": {"Vzz_1e21_V_per_m2": 21.3, "asymmetry": 0.09, "isotope": "33S", "quadrupole_coupling_size_MHz": 35.8, "highest_NQR_line_MHz": 17.9}}}, "structure": {"cell": {"a": 9.325, "b": 9.421, "c": 11.258, "alpha": 105.17, "beta": 103.27, "gamma": 92.14}, "sites": [["Cs", "2i", 0.0751, 0.4784, 0.2505], ["Cs", "2i", 0.2432, 0.0258, 0.0488], ["Cs", "2i", 0.3826, 0.3158, 0.8775], ["Cs", "2i", 0.401, 0.2596, 0.4886], ["Mn", "2i", 0.1493, 0.8637, 0.5718], ["As", "2i", 0.0461, 0.8886, 0.2741], ["As", "2i", 0.3607, 0.6929, 0.756], ["S", "2i", 0.0074, 0.2561, 0.9143], ["S", "2i", 0.0198, 0.1163, 0.273], ["S", "2i", 0.0961, 0.1649, 0.6098], ["S", "2i", 0.1963, 0.5947, 0.577], ["S", "2i", 0.2655, 0.8683, 0.3837], ["S", "2i", 0.2775, 0.6729, 0.9135], ["S", "2i", 0.3931, 0.9236, 0.7494], ["S", "2i", 0.4345, 0.4097, 0.2363]], "relaxed_in": "r²SCAN+rVV10", "starting_structure": "a measured one from the Crystallography Open Database"}, "ground_state": {"method": "r²SCAN+rVV10", "program": "dft", "energy_above_hull_meV_per_atom": 5, "magnetic_order": "antiferromagnetic"}, "notes_on_the_results": {"notes": ["By Löwdin's projections, As1's p orbital along the axis of Vzz holds 0.92 electrons, and the two across it 0.91 each on average; As2's p orbital along the axis of Vzz holds 0.92 electrons, and the two across it 0.91 each on average. These counts move charge from anions to cations, so they compare only between sites with like neighbours, and to about 0.03 electron. In our tests an imbalance of under 0.2 electron followed the gradient poorly.", "Where the asymmetry is near 1, Vzz's sign and axis say little."]}, "run_times": {"this_property": ["r²SCAN+rVV10 single point with electric field gradients (60 atoms, 24 k-points, spin-polarised): 5.3 min on 16 vCPUs (AMD EPYC).", "r²SCAN+rVV10 single point (60 atoms, 24 k-points, spin-polarised): 11 min on 16 vCPUs (AMD EPYC).", "Together these used 4.4 vCPU-hours."]}}